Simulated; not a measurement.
{"formula": "MgGa2Te4", "space_group": "P-42m", "property": "relaxed structure and formation energy", "method": {"name": "r²SCAN+rVV10", "program": "dft"}, "notes": ["A learned potential took the relaxation's first steps, and DFT finished it. No distortion of lower symmetry was looked for, except any that an order of spins or orbitals brings, so the crystal may be unstable against one.", "The values with spin–orbit coupling rest on a further run, with no atom moved. All the others leave it out.", "The hull is built from a list of measured and predicted phases of these elements, in the same method. Most of those were relaxed by a learned potential and then loosely by DFT, which in a few left the potential's cell as it was.", "The formation energy is relative to hcp Mg, α-Ga and trigonal Te.", "Without spin–orbit coupling, a narrow gap in r²SCAN+rVV10 of a compound of Sb, Te, Hg or Tl can be too wide as well as too narrow.", "With spin–orbit coupling a gap in r²SCAN+rVV10 is usually too narrow, so it needn't be nearer the real one than the gap without."], "caution": "Some of these results are doubtful; see the notes after them.", "structure": {"cell": {"a": 5.962, "c": 6.263}, "sites": [["Mg", "1a", 0, 0, 0], ["Ga", "2f", 0.5, 0, 0.5], ["Te", "4n", 0.2722, 0.2722, 0.2463]], "relaxed_in": "r²SCAN+rVV10", "before_relaxation": {"source": "a calculated one from the Alexandria database", "space_group": "P-42m", "cell": {"a": 6.054, "c": 6.345}, "sites": [["Mg", "1a", 0, 0, 0], ["Ga", "2f", 0.5, 0, 0.5], ["Te", "4n", 0.2724, 0.2724, 0.2456]]}}, "values": {"formation_energy_eV_per_atom": -0.552, "energy_above_hull_meV_per_atom": 20, "cohesive_energy_eV_per_atom": 3.11, "band_gap_eV": 1.07, "gap_is_direct": false, "least_direct_gap_eV": 1.08, "density_g_per_cm3": 5.03, "volume_Å3_per_atom": 31.81, "magnetic_order": "none", "formation_energy_with_spin_orbit_eV_per_atom": -0.544, "band_gap_with_spin_orbit_eV": 0.84, "least_direct_gap_with_spin_orbit_eV": 0.84, "dimensions_of_bonding": 3, "is_polar": false, "nearest_neighbours_Å": {"Ga–Te": 2.65, "Mg–Te": 2.77}, "neighbours": {"Mg": "4 Te at 2.77 Å [MgTe₄ tetrahedron]", "Ga": "4 Te at 2.65 Å [GaTe₄ tetrahedron, angles 104 to 118°]", "Te": "2 Ga at 2.65 Å and 1 Mg at 2.77 Å"}, "lowest_mixture_of_other_formulas": [{"formula": "Ga2Te3", "space_group": "Cc", "share_of_atoms": 0.714, "formation_energy_eV_per_atom": -0.382, "structure_is_from": "the Materials Project"}, {"formula": "MgTe", "space_group": "P6_3mc", "share_of_atoms": 0.286, "formation_energy_eV_per_atom": -1.029, "structure_is_from": "the Materials Project"}], "energy_above_that_mixture_meV_per_atom": 15}, "notes_on_the_results": {"notes": ["Through its 4 Te, Mg shares corners with 8 Ga. Through its 4 Te, Ga shares corners with 4 Mg and 4 Ga (Ga–Te–Ga 106°).", "The crystal lies 20 meV per atom above another structure of this formula, one built by analogy with a form of ZnGa₂Te₄, in space group I-4. That structure has a formation energy of −0.572 eV per atom and 31.9 Å³ per atom, and is listed with 7 atoms in its primitive cell. On its own mesh of k-points, that structure's gap is 1.7 eV in r²SCAN+rVV10.", "No moments survive from a start with parallel spins.", "The band gap is indirect, from a point near k = (0.2, 0.2, 0) to Γ. At their nearest, the two edges' k-points lie 0.30 Å⁻¹ apart. The least direct gap lies at Γ. Here k is in the reciprocal axes of the conventional cell."], "on_the_method": {"known_error": "On compounds with a large volume per atom in our tests, it missed measured formation enthalpies by 0.06 eV per atom and volumes by 1.7% on average. Its competing phases and elements may have used any of our builds. Put on one zero, their energies agreed within 0.13 meV per atom in nine of ten, but about one magnetic run in fifty ended in another state."}}, "run_times": {"relaxation_and_ground_state": ["The learned potential PET-MAD, first guess at the structure, which DFT may not use (7 atoms): 10 s on 4 vCPUs (Intel Xeon).", "r²SCAN+rVV10 single point, 3 runs (7 atoms): from 6 s (36 k-points) to 12 s (48 k-points, spin-polarised) on 4 vCPUs (AMD EPYC), summing to 29 s.", "r²SCAN+rVV10 relaxation (7 atoms, 48 k-points, 5 steps): 13 s on 4 vCPUs (AMD EPYC).", "r²SCAN+rVV10 single point with band energies, 2 runs (7 atoms, 48 k-points): 11 s (bands at 13 k-points) and 16 s (bands at 55 k-points) on 4 vCPUs (AMD EPYC).", "r²SCAN+rVV10+SOC single point with band energies, 2 runs (7 atoms, 36 k-points): 7 s (bands at 12 k-points) and 10 s (with a search for the band edges over many further k-points) on 16 vCPUs (AMD EPYC).", "Together these used 9.8 vCPU-minutes."]}}